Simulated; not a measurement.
{"formula": "Bi2FeO(SeO3)2Cl3", "space_group": "P2_1/m", "property": "electric field gradients and quadrupole couplings", "method": {"name": "r²SCAN+U+rVV10 (U = 2.5 eV on Fe)", "program": "dft", "known_error": "In our tests on 74 crystals, none a known magnet or with a U, 83 quadrupole couplings lay typically 10% from the measured ones, but small ones can be far off, and in four salts with nearly degenerate d orbitals Fe's Mössbauer splittings were mostly 1.6 to 3 times too large."}, "notes": ["The gradients are for atoms at rest. Vzz is the tensor's principal value of largest size. A coupling is the size of eQVzz/h, for the isotope's tabulated quadrupole moment Q (Stone, IAEA, INDC(NDS)-0833, 2021, and for Bi arXiv:2503.19488). A site's number counts its element's sites in the structure's order. The gradients are calculated with harder PAW data than usual, which can change the gradients at elements other than Bi by about a tenth.", "Spin–orbit coupling is left out, which can move the gradients at and beside Bi. In our tests it moved some heavy elements' by next to nothing, and Bi's in Bi₂Se₃ by over half.", "The gradients are those of the magnetic state, whose order, uneven filling of the orbitals or slight distortion can give a site a gradient or an asymmetry that the structure's symmetry forbids. Where it makes a site's atoms differ, the largest is given. An NQR line leaves out the hyperfine field of that order, which would split it.", "The remaining notes are on the crystal's structure and ground state.", "In our tests on oxides, the gap in r²SCAN with a U missed measured ones by 0.5 eV on average, and was about as often too wide as too narrow.", "r²SCAN+U+rVV10 can choose the wrong magnetic order, or give one to a crystal that really has none."], "values": {"sites": {"Bi1": {"Vzz_1e21_V_per_m2": -12.8, "asymmetry": 0.4, "Vzz_axis": "towards a neighbouring O", "isotope": "209Bi", "quadrupole_coupling_size_MHz": 131, "highest_NQR_line_MHz": 21.6}, "Bi2": {"Vzz_1e21_V_per_m2": -26.9, "asymmetry": 0.8, "Vzz_axis": "at 26° to its shortest bond (to O)", "isotope": "209Bi", "quadrupole_coupling_size_MHz": 275, "highest_NQR_line_MHz": 43.4}, "Fe": {"Vzz_1e21_V_per_m2": -3.82, "asymmetry": 0.65}, "Se1": {"Vzz_1e21_V_per_m2": -37.3, "asymmetry": 0.15}, "Se2": {"Vzz_1e21_V_per_m2": -37.3, "asymmetry": 0.06}, "Cl1": {"Vzz_1e21_V_per_m2": -10.1, "asymmetry": 0.58, "isotope": "35Cl", "quadrupole_coupling_size_MHz": 19.9, "highest_NQR_line_MHz": 10.5}, "Cl2": {"Vzz_1e21_V_per_m2": 7.79, "asymmetry": 0.55, "isotope": "35Cl", "quadrupole_coupling_size_MHz": 15.4, "highest_NQR_line_MHz": 8.07}, "O1": {"Vzz_1e21_V_per_m2": 13.9, "asymmetry": 0.32, "isotope": "17O", "quadrupole_coupling_size_MHz": 8.59, "highest_NQR_line_MHz": 2.53}, "O2": {"Vzz_1e21_V_per_m2": 3.1, "asymmetry": 0.78, "isotope": "17O", "quadrupole_coupling_size_MHz": 1.92, "highest_NQR_line_MHz": 0.527}, "O3": {"Vzz_1e21_V_per_m2": 14.5, "asymmetry": 0.16, "isotope": "17O", "quadrupole_coupling_size_MHz": 9.01, "highest_NQR_line_MHz": 2.69}, "O4": {"Vzz_1e21_V_per_m2": 13.0, "asymmetry": 0.51, "isotope": "17O", "quadrupole_coupling_size_MHz": 8.03, "highest_NQR_line_MHz": 2.3}, "O5": {"Vzz_1e21_V_per_m2": 12.7, "asymmetry": 0.62, "isotope": "17O", "quadrupole_coupling_size_MHz": 7.86, "highest_NQR_line_MHz": 2.22}}}, "structure": {"cell": {"a": 8.518, "b": 7.123, "c": 8.599, "beta": 107.11}, "sites": [["Bi", "2e", 0.2176, 0.25, 0.7717], ["Bi", "2e", 0.3083, 0.25, 0.2605], ["Fe", "2a", 0, 0, 0], ["Se", "2e", 0.7584, 0.25, 0.6781], ["Se", "2e", 0.8935, 0.25, 0.2889], ["Cl", "2e", 0.48, 0.25, 0.0275], ["Cl", "4f", 0.3824, 0.0142, 0.6182], ["O", "2e", 0.099, 0.25, 0.3759], ["O", "2e", 0.1059, 0.25, 0.0187], ["O", "2e", 0.934, 0.25, 0.6288], ["O", "4f", 0.1294, 0.5616, 0.8436], ["O", "4f", 0.2068, 0.562, 0.185]], "relaxed_in": "r²SCAN+U+rVV10 (U = 2.5 eV on Fe)", "starting_structure": "a measured one from the Crystallography Open Database"}, "ground_state": {"method": "r²SCAN+U+rVV10", "program": "dft", "energy_above_hull_meV_per_atom": 0, "magnetic_order": "antiferromagnetic"}, "notes_on_the_results": {"notes": ["By Löwdin's projections, Bi1's p orbital along the axis of Vzz holds 0.56 electrons, and the two across it 0.54 each on average; Bi2's p orbital along the axis of Vzz holds 0.59 electrons, and the two across it 0.52 each on average. These counts move charge from anions to cations, so they compare only between sites with like neighbours, and to about 0.03 electron. In our tests an imbalance of under 0.2 electron followed the gradient poorly."]}, "run_times": {"this_property": ["r²SCAN+U+rVV10 single point with electric field gradients (30 atoms, 90 k-points, spin-polarised, 800 eV cutoff): 4.7 min on 16 vCPUs (AMD EPYC).", "r²SCAN+U+rVV10 single point (30 atoms, 90 k-points, spin-polarised): 1.9 min on 16 vCPUs (AMD EPYC).", "Together these used 1.8 vCPU-hours."]}}